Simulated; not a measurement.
{"formula": "Zr2Co", "space_group": "I4/mcm", "property": "shifts of the vibrations at Γ with pressure", "method": {"name": "harmonic modes at Γ, from force constants by displacements in r²SCAN, in cells with 2% less and more volume, with the shape and atoms relaxed, in the same magnetic order", "program": "The DFT code, with our own scripts for the modes and their slopes", "known_error": "In our only test on a metal, Sb, the slope was nearly twice the measured one, while in 14 insulators without moments, half of 62 measured slopes, all under 10 cm⁻¹ per GPa, were met within 0.4."}, "notes": ["A Grüneisen parameter is −d ln ν/d ln V, and a slope is that times the frequency over the bulk modulus, both at zero pressure and 0 K.", "In our tests, two codes' Grüneisen parameters differed by up to 0.15 for lines above 170 cm⁻¹, and mostly by up to 0.4 for those from 90 to 150, and none under 90 was compared. For a line near 90 cm⁻¹ that pressure softens fast, they were −5.9 and −4.4.", "In our tests on 20 non-magnetic metals in r²SCAN, 1.5 times the k-points along each axis changed the highest line's Grüneisen parameter by 3% or less in 18, and by 10 and 14% in the other two.", "The magnetic order lowers the symmetry, and so splits some lines. Their means are given.", "The k-points can move a metal's low modes far: in our tests a denser mesh raised one by half in one metal, and made a large imaginary one real in another.", "The remaining notes are on the crystal's structure and ground state.", "r²SCAN puts the magnetic metals Cr, Fe and Co too low in energy beside many of their compounds, so one that has been made can seem unstable, most of all where that element is among its competing phases.", "r²SCAN can give a metal moments that are too large, or that the real one lacks, and can choose the wrong order."], "caution": "Some of these results are doubtful; see the notes after them.", "structure": {"cell": {"a": 6.317, "c": 5.598}, "sites": [["Zr", "8h", 0.1752, 0.6752, 0], ["Co", "4a", 0, 0, 0.25]], "relaxed_in": "r²SCAN", "starting_structure": "a measured one from the Crystallography Open Database"}, "values": {"highest_mode_slope_cm-1_per_GPa": 3.1, "highest_mode_gruneisen_parameter": 1.54, "least_gruneisen_parameter_of_modes_from_50_cm-1": null, "modes": [{"frequency_cm-1": 102, "symmetry": "B1g", "allowed_in": "Raman", "gruneisen_parameter": 1.0, "slope_cm-1_per_GPa": 1.0, "kinetic_energy_and_motion": "Zr 100%"}, {"frequency_cm-1": 124, "symmetry": "B1u", "allowed_in": "neither Raman nor infrared", "gruneisen_parameter": 1.9, "slope_cm-1_per_GPa": 2.2, "kinetic_energy_and_motion": "Zr 100%"}, {"frequency_cm-1": 129, "symmetry": "Eu", "allowed_in": "infrared", "gruneisen_parameter": -0.2, "slope_cm-1_per_GPa": -0.3, "kinetic_energy_and_motion": "Zr 61%, Co 39%"}, {"frequency_cm-1": 148, "symmetry": "A2g", "allowed_in": "neither Raman nor infrared", "gruneisen_parameter": 1.0, "slope_cm-1_per_GPa": 1.4, "kinetic_energy_and_motion": "Zr 80%, Co 20%"}, {"frequency_cm-1": 164, "symmetry": "A2u", "allowed_in": "infrared", "gruneisen_parameter": 0.7, "slope_cm-1_per_GPa": 1.0, "kinetic_energy_and_motion": "Co 76%, Zr 24%"}, {"frequency_cm-1": 164, "symmetry": "Eg", "allowed_in": "Raman", "gruneisen_parameter": -0.3, "slope_cm-1_per_GPa": -0.5, "kinetic_energy_and_motion": "Co 78%, Zr 22%"}, {"frequency_cm-1": 165, "symmetry": "A1g", "allowed_in": "Raman", "gruneisen_parameter": null, "slope_cm-1_per_GPa": null, "kinetic_energy_and_motion": "Zr 100%"}, {"frequency_cm-1": 176, "symmetry": "Eu", "allowed_in": "infrared", "gruneisen_parameter": 1.85, "slope_cm-1_per_GPa": 3.1, "kinetic_energy_and_motion": "Zr 64%, Co 36%"}, {"frequency_cm-1": 178, "symmetry": "B2g", "allowed_in": "Raman", "gruneisen_parameter": 0.55, "slope_cm-1_per_GPa": 0.9, "kinetic_energy_and_motion": "Zr 100%"}, {"frequency_cm-1": 190, "symmetry": "Eg", "allowed_in": "Raman", "gruneisen_parameter": 1.11, "slope_cm-1_per_GPa": 2.0, "kinetic_energy_and_motion": "Zr 78%, Co 22%"}, {"frequency_cm-1": 214, "symmetry": "A2g", "allowed_in": "neither Raman nor infrared", "gruneisen_parameter": 1.54, "slope_cm-1_per_GPa": 3.1, "kinetic_energy_and_motion": "Co 80%, Zr 20%"}], "bulk_modulus_GPa": 107, "percent_change_of_axes_for_1_percent_of_volume": {"a": 0.28, "c": 0.44}}, "measured": ["Measured: bulk modulus 100 GPa (tetragonal CuAl2-type, 303 K, high-pressure synchrotron XRD)."], "ground_state": {"method": "r²SCAN", "program": "dft", "energy_above_hull_meV_per_atom": 46, "magnetic_order": "antiferromagnetic"}, "notes_on_the_results": {"notes": ["The line at 165 cm⁻¹ moves too unevenly on the two sides to have a single slope. Squeezing and stretching give Grüneisen parameters of −0.86 and 0.07. Any other figure for such a line is the mean of the two sides', and counts as no value.", "If it's really a metal, free electrons largely hide the infrared lines.", "A separate calculation of its harmonic spectrum, by frozen waves, found no imaginary mode at its own wavevectors.", "The remaining notes are on the crystal's structure and ground state.", "Learned potentials relaxed some other structures of this formula and put them higher, and DFT didn't calculate them, so one may still be lower.", "In its magnetic order, a distortion strains the crystal by up to 0.3%, which is averaged out in the structure that is given."]}, "run_times": {"this_property": ["r²SCAN relaxation in a fixed cell, 6 runs (12 atoms, 384 k-points, spin-polarised): from 38 s (1 step) to 79 s (3 steps) on 16 vCPUs (AMD EPYC), summing to 5.6 min.", "r²SCAN finite-difference Γ-point phonons with their ground state, 3 runs (12 atoms, 384 k-points, spin-polarised): 29 to 41 min each on 16 vCPUs (Intel Xeon), summing to 1.7 h.", "Together these used 28 vCPU-hours."]}}